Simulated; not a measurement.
{"film": "amorphous In–Hf–Zn oxide (In:Hf:Zn = 3:1:2)", "defect": "a proton", "series": "Protons in whole cells of amorphous oxides, from film to film", "method": "Plane-wave PAW DFT in our DFT code, at the one k-point (¼, ¼, ¼) and at the film's own fixed lattice. r²SCAN found the structures, with the middle of a smooth cutoff at 330 eV in the searches and then at 540 eV. HSE06, DD-PBE0 and HISS are single points at those structures, at 510 eV. DD-PBE0 has 1/ε∞ = 0.251 of exact exchange, by the film's calculated ε∞, and HISS is a double range-separated hybrid. An even number of electrons was relaxed without spin, and then tested for a lower magnetic state in r²SCAN, but not in the hybrids. \"HSE06, relaxed\" has each structure converged again in HSE06. The search alone was at the k-point (½, ½, ½). A site is named by the metals about its O in the perfect film. The proton was relaxed from three starts on every O, and from more on the lower ones, with no anneal of the film. The hydride was relaxed in holes throughout the cell, and again about the lowest. A minimum or a hop wasn't kept if its atoms that move over 0.5 Å are 20 or more, and form a chain across the cell, and so join their own images. A glass can relax for good when it's disturbed. So at low or limiting minima the defect was undone and the film relaxed, and any gain of over 0.05 eV was added back there, and at each minimum that is nearer to that film than to the first. That test can miss a gain, so a low site may still owe some of its depth to one. It can also find a gain that a form hadn't taken, which puts that form too high. At −1, H was also searched throughout the cell as a hydroxyl beside two electrons that metals trap, mostly by drawing two metals together as the O between them made way, or by making room for a lone pair on any Sn, Sb or Ge. That search was at (¼, ¼, ¼), and passed over any form whose undoing left the glass itself lower. Each such form has its own correction for images. It had no hops, so how fast it arises is unknown. Hops between those minima were then tried in rounds, the likeliest to carry the flow first, by nudged elastic bands or from guessed saddles, and each saddle was converged and relaxed down both sides. It gets the lesser of their gains, and lies no lower than either. A converged elastic band also joins its own ends, at its top, and a low one that failed to was run longer, with twice the images. A band can step over a narrow saddle or a gain, or pass through a minimum or a hop that spans the cell, and so may join its ends too low. The search paired only minima whose O lie within 3.5 Å in the perfect film, and tried at most two hops between two O. But the film can shift two O together, so a last stage also allowed pairs whose O lie further apart, and any hop that was guessed to be low. It tried those that were likely to lower the way across, in up to six rounds. The long-range barrier is the top of the lowest way that was found from a site to its own periodic image, over the cell's lowest site, without the zero-point energy. The diffusivity D is that of one defect in equilibrium on the whole periodic network, as the mean of three axes. The search aims at the lowest way in any direction, so D is often that of one channel, which repeats from cell to cell. Rates are from harmonic transition-state theory with quantum modes and no thermal expansion, times Skodje and Truhlar's tunnelling factor for a parabolic barrier. A prefactor is one saddle's rate divided by exp(−barrier/kT), so it includes the zero-point energy, which the barrier leaves out. Every method's rate has r²SCAN's prefactor, in which any other mode within 15 cm⁻¹ of zero counts as 15. The modes are the whole cell's, at the search's settings. A site's share of the time includes its vibrations' free energy, and a rate from the lowest site counts only for that site's share. Only the sites and saddles that matter most were converged at 540 eV, and have their own hybrids and modes. The rest keep the search's energies, moved as those moved on average, though a hybrid can reorder them by a few tenths of an eV. A step's free energy is never taken as lower than that of either end. Where unconverged minima more than halved D in that way, the weightiest were converged too. A missed hop would make D too low, and a missed deeper site too high. A real film also has rarer and deeper sites than one cell, and other defects that trap, so fewer defects should move more slowly there. A formation energy has the Fermi level at the same method's conduction edge, with the atoms at rest, counts O from ½O₂ and H from ½H₂, and has Kumagai and Oba's correction for a charge's images, as the mean over the cell's converged structures at that charge. The level is the Fermi level at which the lowest forms that were found at the two charges tie, wherever they lie in the cell. It's counted from that edge, so one in the gap is negative. D at the edge is for the Fermi level at the conduction edge, if the proton freely becomes the cell's lowest hydride or, where that was searched, its lowest hydroxyl beside two trapped electrons, which are assumed not to move. It counts H's own three modes in each. A hydride can in fact hop, which may raise it by several decades where the (+1/−1) level is in the gap, while a lower form at −1 would lower it. A metal counts as bonded to O and to H within 2.65 and 2.45 Å for In, 2.75 and 2.45 Å for Hf and 2.5 and 2.25 Å for Zn. A bond to O is broken or made if it passes that by 0.15 Å on both sides.", "film's_making": "The film is modelled by 6 cubic and periodic cells of 145 atoms, with no surface and no hydrogen of their own. They're fully oxidised (In at +3, Hf at +4, Zn at +2), so no cation dopes them, and they have no carriers. A learned potential cooled each from a melt, at 30 K/ps from 1,900 to 700 K, at no pressure. Its cations began mixed at random, and cells so small can't show whether they would separate. 1 more of this film's cells was dropped for beginning to crystallise. r²SCAN relaxed the cells to zero pressure, though a cube keeps a shear stress, mostly of 1 to 2 GPa, and aged them: it put a vacancy (neutral, and +2) or a proton at each O, or a hydride beside each metal atom, relaxed, undid that and relaxed again, and kept forms that were over 0.04 eV lower with no O–O or metal–metal bond. A wider search can still find lower ones. A sputtered or ALD film isn't made so, and its structure may differ.", "known_errors": "The following tests are of the same methods in amorphous In–Ga–Zn oxides, and not in this film. In six cells of different compositions, r²SCAN's search went on with more starts at every O and about 70% more hops, but within its limits on which minima it pairs. That moved the barrier by at most 0.04 eV (3%), and D at 300 °C by at most 0.4 of a decade. An anneal by a learned potential, of 32 ps at up to 900 K, then led to a deeper site in two, by 0.12 and 0.18 eV (9 and 15% of the barrier, and about a decade in D), or in all six, by up to 0.5, if changes that span the cell count. In 14 cells the lowest site and the two weightiest saddles were converged again in a cell eight times as large, in r²SCAN at the lower cutoff and with no new search. The heights of 27 saddles moved by 0.12 eV (root mean square; 9% of the mean barrier), and by up to 0.3, while 1 didn't converge. None of those cells was of lowered density. Some of a site's depth in a hybrid may be a gain of the film's that r²SCAN lacks. The remaining tests were of single hops in such films. At the full cutoff and with opposite finite differences, 12 hops' r²SCAN prefactors moved by 0.08 of a decade (root mean square; 20%), but the harmonic approximation itself wasn't tested. At the same structures, 31 r²SCAN barriers differed in VASP by 0.05 eV (root mean square; 6%). Against the RPA at the same structures, 36 barriers of defects with H were on average 12% lower in r²SCAN, and 7 to 8% in HSE06 and DD-PBE0, while HISS's scattered by 12%. For 24 of bare vacancies, the root mean square difference was 5% in HSE06 and DD-PBE0, 10% in r²SCAN and 14% in HISS.", "lab_check": "Nothing that this method gives for defects in this film has been checked against measurements. Against six measured amorphous oxides with Sn or Mg, HSE06's gaps were on average 31% too narrow, and HISS's and DD-PBE0's 12 and 15% off (root mean squares). What follows is of the same method in oxides of In, Ga and Zn alone. For H⁺ in crystalline In₂O₃, HSE06's diffusivity at 450 °C was 6 times the measured one, within our bar of 30 times, but its activation energy was 44% (0.21 eV) too high, which misses our bar of 25%. In amorphous InGaZnO₄, HSE06's diffusivity (a geometric mean of eight cells) was off from four measured ones by a factor of 12 (from the logarithms' root mean square), within the bar of 30, being about 12 times too low at 100 °C and 19 times too high at 400. Its activation energy was 54% (0.44 eV) over the slope through those four, which misses the bar of 25%, and the other methods' were 46 to 68% over. The search was widened after the first comparison, in which HSE06 had a factor of 14 and 61%. The four are from one study, by way of a later paper's figure, of films rich in H whose ratio we took to be 1:1:1, and don't lie on one line: deuterium's slope up to 200 °C is 0.89 eV, and H's from 300 °C is 1.29. In crystalline ZnO, where we set no bar as measured slopes disagree, HSE06's diffusivity at 300 °C was about 85 times two measured ones, which traps may lower. Models of films' anneals and transistors' drift that were built on like calculations have missed their tests against measurements.", "cell": {"name": "cell 4", "atoms": "In30 Hf10 Zn20 O85", "side_Å": 12.27, "film's_density_g/cm³": 7.16, "defects_per_cm³": "5e+20"}, "search": "387 relaxations and 456 tried hops (6 of them in the last stage) gave 355 minima and 361 saddles that were kept. Of those, 7 sites and 9 tops were converged at 540 eV and kept, which in r²SCAN at 300 °C have 97% of the defect's time and 56% of the resistance. The main ones are given.", "lowest_sites": [{"site": "O 70 (InHfZn)", "hydrogen": [{"nearest_O_Å": 1.01, "next_O_Å": 1.58, "between_those_O_Å": 2.59, "nearest_O's_metals": "In at 2.12 Å (5 O), Zn at 2.27 Å (5 O), Hf at 2.33 Å (6 O)", "Bader_charge_e": 0.61}], "film's_change": {"furthest_move": "O by 1.26 Å", "move_over_0.5_Å": "9 O, 2 Zn and 1 In", "bonds_broken": "2 In–O, 1 Hf–O and 7 Zn–O", "bonds_made": "2 In–O and 6 Zn–O"}, "over_the_lowest_eV": {"r²SCAN": 0.0, "HSE06": 0.08, "DD-PBE0": 0.09, "HISS": 0.37, "HSE06, relaxed": 0.08}, "share_of_the_defect's_time_in_r²SCAN": {"100 °C": "23%", "400 °C": "17%"}}, {"site": "O 70 (InHfZn)", "hydrogen": [{"nearest_O_Å": 1.01, "next_O_Å": 1.58, "between_those_O_Å": 2.58, "nearest_O's_metals": "In at 2.12 Å (5 O), Zn at 2.29 Å (5 O), Hf at 2.32 Å (6 O)", "Bader_charge_e": 0.62}], "film's_change": {"furthest_move": "O by 1.24 Å", "move_over_0.5_Å": "8 O, 1 Zn and 1 In", "bonds_broken": "2 In–O, 1 Hf–O and 6 Zn–O", "bonds_made": "1 In–O and 5 Zn–O"}, "over_the_lowest_eV": {"r²SCAN": 0.01, "HSE06": 0.06, "DD-PBE0": 0.06, "HISS": 0.28, "HSE06, relaxed": 0.05}, "share_of_the_defect's_time_in_r²SCAN": {"100 °C": "73%", "400 °C": "67%"}}, {"site": "O 72 (InHfZn)", "hydrogen": [{"nearest_O_Å": 0.972, "next_O_Å": 2.27, "between_those_O_Å": 3.21, "nearest_O's_metals": "Zn at 1.96 Å (5 O), Hf at 2.25 Å (7 O), In at 2.46 Å (6 O)", "Bader_charge_e": 0.6}], "film's_change": {"furthest_move": "O by 0.31 Å", "bonds_broken": "1 Zn–O", "bonds_made": "1 Zn–O"}, "over_the_lowest_eV": {"r²SCAN": 0.04, "HSE06": 0.0, "DD-PBE0": 0.0, "HISS": 0.01, "HSE06, relaxed": 0.0}, "share_of_the_defect's_time_in_r²SCAN": {"100 °C": "0%", "400 °C": "1%"}}, {"site": "O 118 (Hf2Zn)", "hydrogen": [{"nearest_O_Å": 0.971, "next_O_Å": 1.98, "between_those_O_Å": 2.87, "nearest_O's_metals": "Zn at 1.97 Å (4 O), Hf at 2.23 Å (7 O), Hf at 2.47 Å (7 O)", "Bader_charge_e": 0.59}], "film's_change": {"furthest_move": "O by 0.33 Å", "bonds_broken": "1 Zn–O", "bonds_made": "1 Zn–O"}, "over_the_lowest_eV": {"r²SCAN": 0.08, "HSE06": 0.02, "DD-PBE0": 0.02, "HISS": 0.0, "HSE06, relaxed": 0.02}, "share_of_the_defect's_time_in_r²SCAN": {"100 °C": "0%", "400 °C": "0%"}}], "lowest_way_across_in_r²SCAN": {"steps": 14, "sites": "O 78 (In3Zn), O 130 (In2Hf2), O 72 (InHfZn), O 111 (Hf3Zn), O 88 (InHfZn2), O 110 (InHfZn), O 78 (In3Zn)"}, "limiting_steps": [{"step": "the proton moves to another O", "top": "a saddle", "sites": ["In3Zn", "In2Zn"], "H_moves_Å": 2.23, "film's_change": {"furthest_move": "O by 0.56 Å", "move_over_0.5_Å": "1 O and 1 Zn", "bonds_broken": "2 Zn–O", "bonds_made": "1 Zn–O"}, "hydrogen": [{"nearest_O_Å": 1.204, "next_O_Å": 1.26, "between_those_O_Å": 2.45, "nearest_O's_metals": "In at 2.07 Å (4 O), Zn at 2.24 Å (5 O), In at 2.28 Å (6 O)", "Bader_charge_e": 0.6}], "atoms_within_3.5_Å_of_the_moving_H_xyz": "H 0.00 0.00 0.00; O 0.72 0.68 -0.69; O -0.92 -0.45 0.74; Zn -0.93 1.67 0.45; In -1.54 -1.91 -0.56; In 2.55 0.32 0.21; O -1.55 -0.86 -2.34; O 0.37 -2.84 -1.04; O -0.56 2.07 2.29; O -2.67 1.66 -0.57; In -1.52 -0.40 2.89; O 2.69 -1.42 1.27; O 0.54 -0.52 3.26; In 0.98 2.57 -1.93; O -0.54 3.35 -0.52; Zn 1.63 -3.01 0.42", "imaginary_wavenumber_cm⁻¹": 1015, "over_the_lowest_site_eV": {"r²SCAN": 1.35, "HSE06": 1.34, "DD-PBE0": 1.34, "HISS": 1.41, "HSE06, relaxed": 1.33}, "prefactor_from_r²SCAN's_lowest_site_THz": {"100 °C": 96.0, "200 °C": 49.0, "300 °C": 33.0, "400 °C": 26.0}, "share_of_the_network's_resistance_in_r²SCAN": {"100 °C": "66%", "400 °C": "21%"}}, {"step": "the proton turns on its O", "top": "a saddle", "sites": ["In3Zn"], "H_moves_Å": 2.32, "film's_change": {"furthest_move": "Zn by 1.14 Å", "move_over_0.5_Å": "1 Zn and 2 O", "bonds_broken": "3 Zn–O", "bonds_made": "1 In–O and 1 Zn–O"}, "hydrogen": [{"nearest_O_Å": 0.971, "next_O_Å": 2.41, "between_those_O_Å": 2.91, "nearest_O's_metals": "In at 2.08 Å (5 O), In at 2.20 Å (6 O)", "Bader_charge_e": 0.55}], "atoms_within_3.5_Å_of_the_moving_H_xyz": "H 0.00 0.00 0.00; O 0.56 0.72 -0.34; In 0.16 0.30 -2.33; Zn 1.43 -1.04 1.60; O -0.70 -1.51 -1.74; In 0.18 2.03 1.38; O 0.17 0.11 2.48; O 0.18 -2.40 1.09; O -1.84 1.94 0.78; In -2.69 -0.85 -0.81; O -2.08 0.85 -2.13; O -2.69 -1.01 1.28; In -1.20 -1.79 2.47; O 2.27 1.78 1.70; O 3.04 -1.25 0.64; In -0.34 -3.41 -0.56", "imaginary_wavenumber_cm⁻¹": 75, "over_the_lowest_site_eV": {"r²SCAN": 1.31, "HSE06": 1.26, "DD-PBE0": 1.27, "HISS": 1.26, "HSE06, relaxed": 1.26}, "prefactor_from_r²SCAN's_lowest_site_THz": {"100 °C": 0.43, "200 °C": 0.69, "300 °C": 0.91, "400 °C": 1.1}, "share_of_the_network's_resistance_in_r²SCAN": {"100 °C": "1%", "400 °C": "6%"}, "sets_the_barrier_in": ["r²SCAN", "HSE06", "DD-PBE0", "HSE06, relaxed"]}, {"step": "the proton moves to another O, with its O–H bond whole at the top", "top": "a saddle", "sites": ["Hf2Zn", "InHf2"], "H_moves_Å": 2.9, "film's_change": {"furthest_move": "Zn by 0.43 Å"}, "hydrogen": [{"nearest_O_Å": 0.986, "next_O_Å": 1.7, "between_those_O_Å": 2.55, "nearest_O's_metals": "Hf at 2.14 Å (6 O), In at 2.27 Å (6 O), Hf at 2.30 Å (7 O)", "Bader_charge_e": 0.6}], "atoms_within_3.5_Å_of_the_moving_H_xyz": "H 0.00 0.00 0.00; O -0.83 -0.50 -0.19; O 0.89 1.38 -0.43; Zn 1.67 0.53 1.07; Hf -0.44 0.91 -1.97; O 0.19 0.85 2.30; In -1.47 -0.32 1.97; O 0.89 -0.74 -2.34; O 1.86 -1.67 0.88; In 2.37 -1.43 -1.13; Hf -2.35 -1.77 -0.98; O -2.65 0.16 -1.91; O -0.70 -2.50 2.06; O -0.94 2.85 -1.69", "imaginary_wavenumber_cm⁻¹": 320, "over_the_lowest_site_eV": {"r²SCAN": 1.38, "HSE06": 1.36, "DD-PBE0": 1.36, "HISS": 1.41, "HSE06, relaxed": 1.36}, "prefactor_from_r²SCAN's_lowest_site_THz": {"100 °C": 2.9, "200 °C": 3.3, "300 °C": 3.6, "400 °C": 3.8}, "share_of_the_network's_resistance_in_r²SCAN": {"100 °C": "1%", "400 °C": "6%"}}, {"step": "the proton moves to another O", "top": "a saddle", "sites": ["InHfZn", "InHfZn2"], "H_moves_Å": 1.54, "film's_change": {"furthest_move": "O by 0.69 Å", "move_over_0.5_Å": "2 O and 1 In", "bonds_broken": "1 In–O, 1 Hf–O and 1 Zn–O", "bonds_made": "1 In–O and 1 Zn–O"}, "hydrogen": [{"nearest_O_Å": 1.227, "next_O_Å": 1.23, "between_those_O_Å": 2.39, "nearest_O's_metals": "Zn at 1.90 Å (4 O), Zn at 2.01 Å (4 O), Hf at 2.30 Å (6 O)", "Bader_charge_e": 0.59}], "atoms_within_3.5_Å_of_the_moving_H_xyz": "H 0.00 0.00 0.00; O 0.39 -1.15 -0.19; O -0.01 1.06 0.62; Hf 1.89 0.07 1.06; Zn -0.62 -2.06 1.13; In -2.24 1.12 0.59; O 2.35 0.31 -1.18; Zn 1.22 -1.24 -2.01; O -2.05 -0.68 1.67; O -2.04 1.25 -1.49; O 1.13 -0.54 2.79; Zn 0.59 2.98 0.66", "over_the_lowest_site_eV": {"r²SCAN": 1.22, "HSE06": 1.17, "DD-PBE0": 1.18, "HISS": 1.26, "HSE06, relaxed": 1.14}, "share_of_the_network's_resistance_in_r²SCAN": {"100 °C": "2%", "400 °C": "3%"}, "sets_the_barrier_in": ["HISS"]}], "long-range_barrier_eV": {"r²SCAN": 1.31, "HSE06": 1.26, "DD-PBE0": 1.27, "HISS": 1.26, "HSE06, relaxed": 1.26}, "its_range_across_methods": {"eV": 0.05, "percent_of_their_mean": 4}, "that_barrier_plus_the_lowest_site's_formation_energy_eV": {"r²SCAN": 0.33, "HSE06": 0.48, "DD-PBE0": 0.8, "HISS": 0.78, "HSE06, relaxed": 0.52}, "level_(+1/−1)_between_the_lowest_forms,_with_H⁻_alone_at_−1,_from_the_conduction_edge_eV": {"r²SCAN": 0.65, "HSE06": 0.51, "DD-PBE0": 0.19, "HISS": 0.19, "HSE06, relaxed": 0.47}, "that_level_with_the_lower_of_H⁻_and_a_hydroxyl_beside_two_trapped_electrons_eV": {"r²SCAN": 0.56, "HSE06": 0.38, "DD-PBE0": 0.06, "HISS": 0.12, "HSE06, relaxed": 0.34}, "methods_agree_on_that_one's_sign": true, "diffusivity": {"100 °C": {"log10_of_D_in_cm²/s": {"r²SCAN": -19.1, "HSE06": -18.3, "DD-PBE0": -18.3, "HISS": -18.1, "HSE06, relaxed": -18.3}, "range_in_decades": 1.1, "log10_of_D_at_the_edge": "the same", "proton's_over_deuteron's_in_r²SCAN": 3.9}, "200 °C": {"log10_of_D_in_cm²/s": {"r²SCAN": -15.6, "HSE06": -15.0, "DD-PBE0": -15.0, "HISS": -14.6, "HSE06, relaxed": -14.9}, "range_in_decades": 1.1, "log10_of_D_at_the_edge": "the same", "proton's_over_deuteron's_in_r²SCAN": 2.5}, "300 °C": {"log10_of_D_in_cm²/s": {"r²SCAN": -13.3, "HISS": -12.3}, "range_in_decades": 1.1, "log10_of_D_at_the_edge": "the same", "proton's_over_deuteron's_in_r²SCAN": 1.9}, "400 °C": {"log10_of_D_in_cm²/s": {"r²SCAN": -11.7, "HSE06": -11.2, "DD-PBE0": -11.2, "HISS": -10.7, "HSE06, relaxed": -11.2}, "range_in_decades": 1.0, "log10_of_D_at_the_edge": "the same", "proton's_over_deuteron's_in_r²SCAN": 1.7}}, "Arrhenius_fit_of_D": {"activation_energy_eV": {"r²SCAN": 1.23, "HSE06": 1.17, "DD-PBE0": 1.17, "HISS": 1.23, "HSE06, relaxed": 1.17}, "log10_of_D0_in_cm²/s": {"r²SCAN": -2.5, "HSE06": -2.5, "DD-PBE0": -2.5, "HISS": -1.5, "HSE06, relaxed": -2.4}}, "notes": ["The defect was undone at 41 minima of charge +1, and the film gained under 0.05 eV at each.", "At 1 of these sites and saddles the modes failed, or didn't suit a minimum or a saddle, so the others' stand in."], "run_times": ["rough r²SCAN relaxations of a search, in our DFT code, 47 runs (145 atoms): 40 to 430 s each on 4 vCPUs (AMD EPYC, Intel Xeon).", "rough r²SCAN searches for saddles, from guesses or nudged elastic bands, with their descents, in our DFT code, 452 runs (146 atoms): 104 to 4,874 s each on 4 vCPUs (AMD EPYC, AMD EPYC 9755, Intel Xeon).", "rough r²SCAN nudged elastic bands with twice the images, and their saddles and descents, in our DFT code, 3 runs (146 atoms): 969 to 1,271 s each on 8 vCPUs (Intel Xeon).", "r²SCAN relaxation and single point, in our DFT code, 7 runs (146 atoms): 241 to 517 s each on 8 vCPUs (AMD EPYC, Intel Xeon).", "single points in HSE06, DD-PBE0, HISS, with the search for lower states, in our DFT code, 16 runs (146 atoms): 41 to 102 s each on one H100.", "HSE06 relaxation and single point, in our DFT code, 7 runs (146 atoms): 23 to 29 s each on one H100.", "the whole cell's rough r²SCAN force constants, by finite differences, in our DFT code, 16 runs (146 atoms): 112 to 166 s each on one H100.", "r²SCAN saddle search and single point, in our DFT code, 9 runs (146 atoms): 244 to 1,015 s each on 8 vCPUs (AMD EPYC, Intel Xeon).", "HSE06 saddle search and single point, in our DFT code, 9 runs (146 atoms): 32 to 57 s each on one H100.", "the molecule H₂ in each method, in our DFT code (2 atoms): 128 s on 8 vCPUs (AMD EPYC)."]}